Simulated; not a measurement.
{"formula": "Sr3Pt8Ga", "space_group": "R3m", "property": "orbital make-up of the electronic states", "method": {"name": "r²SCAN, with Löwdin's projections of the states", "program": "our DFT code", "known_error": "In our tests on 61 crystals, our DFT code and VASP agreed within 0.05 eV on a centre and 1 point on a share nine times in ten, but another choice of orbitals often changes a share by 10 to 60% of itself, and typically moves a centre by 0.1 eV, or by 0.3 for an early metal's d and 0.7 for a metal's p."}, "notes": ["Our DFT code projects the states on free atoms' orbitals, made orthogonal by Löwdin's method, and our own script averages over energy, so counts and shares are approximate.", "A shell's centre is the mean energy of the middle 80% of its filled states, over all its element's atoms, and its marks are the means around their 10% and 90% points. Its count includes its share of the bonds, so a formally empty shell has one too.", "Energies are from the Fermi level, and states are counted down to −12 eV, or −17 for Ga 4s and Ga 4p. A shell may have gaps between its marks, so its centre is a mean and needn't be a level. Weight in a distant band can pull a mark far out, and the centre too.", "Densities of states are of both spins, and are converged to about 5%, except beside narrow peaks and in dips. Those at the Fermi level are averaged over about 0.1 eV, so beside a steep edge they take in its tail.", "The rest of the states lies in shells that aren't named, such as most elements' outer s, or in no orbital, as between the atoms. Most metals' empty p shells aren't projected on, so their neighbours' counts and shares take in part of that weight.", "The empty d shell of Sr is projected on for the shares, and not for the counts.", "The d shell of Sr is wide enough to take in part of the neighbours' states, so its weight at the Fermi level can be too high.", "These states are calculated without spin–orbit coupling, which would split Pt 5d."], "structure": {"cell": {"a": 5.503, "c": 26.682}, "sites": [["Sr", "3a", 0, 0, 0], ["Sr", "3a", 0, 0, 0.1298], ["Sr", "3a", 0, 0, 0.5154], ["Pt", "3a", 0, 0, 0.3152], ["Pt", "3a", 0, 0, 0.8169], ["Pt", "9b", 0.1664, 0.8336, 0.9006], ["Pt", "9b", 0.1664, 0.8336, 0.3995], ["Ga", "3a", 0, 0, 0.6533]], "relaxed_in": "r²SCAN", "starting_structure": "a calculated one from the Alexandria database"}, "values": {"filled_shells": {"Pt 5d": {"electrons_per_atom": 9.1, "centre_eV": -3.15, "lower_mark_eV": -5.2, "upper_mark_eV": -1.3}, "Ga 4s": {"electrons_per_atom": 1.6, "centre_eV": -5.54, "lower_mark_eV": -8.3, "upper_mark_eV": -1.0}, "Ga 4p": {"electrons_per_atom": 1.9, "centre_eV": -3.69, "lower_mark_eV": -6.2, "upper_mark_eV": -0.9}}, "states_at_the_fermi_level_per_eV_per_atom": 0.36, "mean_states_per_eV_per_atom_in_ranges_from_the_fermi_level": {"−1.5 to 0 eV": 0.65, "−0.3 to 0 eV": 0.34, "0 to 0.3 eV": 0.48, "0 to 1.5 eV": 0.4}, "shares_at_the_fermi_level_percent": {"Pt 5d": 67, "Sr 4d": 10, "Ga 4p": 7, "the rest": 16}, "states_at_the_fermi_level_per_eV_per_atom_of_its_element": {"Sr 4d": 0.14, "Pt 5d": 0.36, "Ga 4s": 0.016, "Ga 4p": 0.29}}, "ground_state": {"method": "r²SCAN", "program": "our DFT code", "energy_above_hull_meV_per_atom": 70, "magnetic_order": "none"}, "notes_on_the_results": {"notes": ["Within 1.5 eV of the Fermi level the density of states, per eV and atom and averaged over about 0.1 eV, is highest (1.20) at −1.25 eV. Within 1.5 eV of the Fermi level it is lowest (0.17) at the upper end of that range."]}, "run_times": {"this_property": ["Our DFT code, r²SCAN single point with density of states, 2 runs (12 atoms, 8×8×8 k-mesh, 14×14×14 k-mesh for the density of states): 60 s to 3.0 min each on 16 vCPUs.", "Of these, the runs added for the analysis of the shells (methods run: r²SCAN) used 16 vCPU-minutes.", "Of these, the runs added for the analysis of the Fermi level (methods run: r²SCAN) used 49 vCPU-minutes.", "A calculation may also rest on runs that weren't added for it."]}}